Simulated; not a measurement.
{"formula": "NaScO2", "space_group": "R-3m", "property": "spin–orbit splittings at the band edges", "method": {"name": "r²SCAN with spin–orbit coupling", "program": "dft", "known_error": "In our tests on 11 semiconductors with no atom heavier than tellurium, r²SCAN's split-off energies were typically 5% under the measured ones (in Carrier and Wei, arXiv:cond-mat/0403409), while its gaps are usually too narrow, and its spin splittings have had only one test against measurement (Sakano et al., arXiv:1205.3005)."}, "notes": ["The bands, and so the gap, were made self-consistent with spin–orbit coupling, with no atom moved.", "The crystal has an inversion, which with time reversal keeps every level twofold, so no band's spins are split.", "Coordinates of k are in the reciprocal axes of the conventional cell.", "The remaining notes are on the crystal's structure and ground state.", "The gap in r²SCAN is typically 20 to 30% too narrow, by our tests."], "caution": "The crystal's structure or ground state is in some doubt; see the notes after the results.", "values": {"r²SCAN_gap_without_the_coupling_eV": 4.59, "r²SCAN_gap_with_the_coupling_eV": 4.58, "valence_top_at": "Γ", "conduction_bottom_at": "zone-boundary point k = (0, 0.5, 1)", "valence_spin_splitting_meV": 0, "valence_spin_splitting_coefficient_α_eV_Å": 0, "conduction_spin_splitting_meV": 0, "conduction_spin_splitting_coefficient_α_eV_Å": 0}, "structure": {"cell": {"a": 3.156, "c": 16.187}, "sites": [["Na", "3a", 0, 0, 0], ["Sc", "3b", 0, 0, 0.5], ["O", "6c", 0, 0, 0.2349]], "relaxed_in": "r²SCAN", "starting_structure": "a measured one from the Crystallography Open Database"}, "ground_state": {"method": "r²SCAN", "program": "dft", "energy_above_hull_meV_per_atom": 0, "magnetic_order": "none"}, "notes_on_the_results": {"notes": ["Without the coupling, the valence edge at Γ has three levels within 273 meV. With it, the second pair of levels there lies 28 meV lower than the first, and the third 289 meV lower. The closest fit to one threefold level has a split-off energy of 44 meV. That doesn't count as a value, since unrelated levels can fit so small an energy by chance.", "Without the coupling, the conduction edge isn't a threefold level that lies clear of the other bands, so it gets no split-off energy.", "The remaining notes are on the crystal's structure and ground state.", "Learned potentials relaxed some other structures of this formula and put them higher, and DFT didn't calculate them, so one may still be lower."]}, "run_times": {"this_property": ["r²SCAN+SOC single point with band energies (4 atoms, 196 k-points, with a search for the band edges over many further k-points): 7 s on 4 vCPUs (AMD EPYC)."]}}